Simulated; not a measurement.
{"formula": "Ca2Au3In", "space_group": "Imm2", "property": "optical response and colour of a metal", "method": {"name": "r²SCAN", "program": "dft", "known_error": "In our tests on 21 metals, its reflectance near 633 nm missed the measured one by 4 percentage points in the median, but by 19 to 28 in copper, TiN and AuAl₂, and in an earlier test by 38 in VN."}, "notes": ["The spectrum is that of independent particles, without local fields or spin–orbit coupling. The free electrons' damping isn't calculated, but taken as 0.1 eV. The transitions between bands are smeared by 0.1 eV, and their lifetimes, which would smooth peaks and dips, are left out.", "A reflectance is a flat surface's at normal incidence, and the colour is that of its mirror reflection in daylight. They and ε are means over polarisations. The film is free-standing and has that mean ε, and the sunlight is AM1.5G. The sphere is far smaller than the wavelength, and a value for a range is a mean over photon energy. The dip is the lowest clear local minimum from 390 to 750 nm, and its place is only rough.", "r²SCAN puts the filled d bands of Au too high, so any transitions from them begin too low, in a true metal by some tenths of an eV.", "The lowest plasmon is taken as the first energy at which ε₁ rises through zero with an ε₂ under 2, or under 5 if that zero is sharp. The strongest peak of energy loss can lie far higher. Over 8 eV ε₁ often grazes zero, so the plasmon can be many eV wide, and another zero could have counted. Its energy hasn't been tested against measurement."], "structure": {"cell": {"a": 4.066, "b": 4.117, "c": 17.927}, "sites": [["Ca", "2a", 0, 0, 0], ["Ca", "2b", 0, 0.5, 0.2181], ["Au", "2a", 0, 0, 0.4206], ["Au", "2a", 0, 0, 0.5705], ["Au", "2b", 0, 0.5, 0.6704], ["In", "2b", 0, 0.5, 0.823]], "relaxed_in": "r²SCAN", "starting_structure": "a calculated one from the Alexandria database"}, "values": {"unscreened_plasma_energy_of_free_electrons_eV": 4.83, "least_unscreened_plasma_energy_over_polarisations_eV": 4.29, "polarisation_of_plasmon_and_onset": "along c", "lowest_plasmon_eV": 9.47, "interband_onset_eV": null, "reflectance_percent": {"450 nm": 49, "550 nm": 52, "633 nm": 56, "650 nm": 57}, "permittivity_at_633_nm": {"ε1": -6.7, "ε2": 8.5}, "dip_in_reflectance": {"wavelength_nm": 390, "reflectance_percent": 34}, "interband_ε2": {"0.5 eV": 68, "0.75 eV": 62, "1 eV": 26, "1.25 eV": 16, "1.5 eV": 10, "2 eV": 8.2, "3 eV": 5.3, "5 eV": 4.9}, "plasmonic_quality_−ε1/ε2_at_633_nm": 0.79, "colour_CIELAB": {"L*": 78, "a*": 3, "b*": 5, "C*": 6}, "sunlight_absorbed_by_an_opaque_piece_percent": 34, "daylight_through_a_10_nm_film_percent": 49, "width_of_hyperbolic_range_eV": 0.0, "absorption_of_a_small_sphere_in_water_um2_per_um3": {"400 to 700 nm": 33, "700 to 1350 nm": 6.7}, "mean_interband_ε2_from_800_to_2500_nm": 33}, "ground_state": {"method": "r²SCAN", "program": "dft", "energy_above_hull_meV_per_atom": 85, "magnetic_order": "none"}, "notes_on_the_results": {"notes": ["The free electrons' plasma energy is 4.83 eV (4.6 along a, 4.3 along b and 5.5 along c). The plasmon is given for light polarised along c, where the crystal conducts best. That polarisation's ε₁ first rises through zero at 3.39 eV, but with an ε₂ of 7.1 that is too damped to count as a plasmon. The lowest zero that is sharp, or has little loss, is the plasmon at 9.47 eV.", "For light polarised along c, the ε₂ of the transitions between bands is already over 1 at 0.3 eV, the lowest energy that is looked at, so no onset is given. A clear window, in which it stays under 1 just above the plasmon, is looked for only where the plasmon lies under 5 eV.", "At 633 nm, by axis, ε is −4.3 + 7.4i along a, −1.4 + 6.6i along b and −14 + 12i along c. Depending on the polarisation, it reflects 53% along a, 41% along b and 74% along c, a contrast of 34 points by the unrounded values.", "Between 0.5 and 5 eV, a small sphere of it in water absorbs with its most prominent peak at 2.96 eV, where its cross-section for each volume is 55 μm² per μm³ and ε is −3.0 + 4.0i for the polarisation that absorbs most. By 5 eV that cross-section has risen further, to 75. The sphere's plasmon needs ε₁ near −3.5 and a small ε₂.", "From 3.59 eV to 5.70 eV, ε₁ is negative for one polarisation and positive for another, and that is the widest of several such stretches. But to count as hyperbolic it has to be larger in size than ε₂ in both, and no such range is 0.05 eV wide. Within that stretch it comes nearest at 4.00 eV, where ε is 1.2 + 5.1i along a, −0.40 + 6.1i along b and −3.2 + 7.2i along c."]}, "run_times": {"this_property": ["r²SCAN single point with independent-particle optics (6 atoms, 432 k-points, 108-point k-mesh for the optics, 99 bands, k·p interpolation between the k-points): 68 s on 4 vCPUs (AMD EPYC)."]}}